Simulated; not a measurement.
{"formula": "BN", "space_group": "F-43m", "property": "the optical frequencies, with the atoms that move in each", "method": {"name": "lattice dynamics at Γ, starting from the crystal as relaxed in vdW-DF3-opt2", "program": "VASP 6.6.1", "run_in": "vdW-DF3-opt2", "as_run": ["VASP calculated the vibrations at Γ from displacements in vdW-DF3-opt2, for the relaxed crystal."], "in_general": "The harmonic frequencies at the zone centre of the primitive cell are calculated in the ground state's own method and magnetic order, for a metal or an insulator. They leave out the longitudinal shift, anharmonicity and the rest of the zone, so they can't show that a crystal is stable. Against 15 or more crystals' measurements, r²SCAN's and HSE06's highest frequency was typically 2 or 3% off, more if soft. Our DFT code gives the force constants, or VASP the forces on displaced atoms, from which our own scripts take them. The scripts impose the crystal's symmetry and the acoustic sum rule, and find the modes."}, "notes": ["VASP calculated the vibrations at Γ from displacements in vdW-DF3-opt2, for the relaxed crystal."], "values": {"lowest_optical_vibration_at_Γ_in_cm⁻¹": 1035, "highest_vibration_at_Γ_without_the_longitudinal_shift_in_cm⁻¹": 1035}, "structure": {"cell": {"a": 3.616}, "sites": [["B", "4a", 0, 0, 0], ["N", "4c", 0.25, 0.25, 0.25]], "relaxed_in": "vdW-DF3-opt2", "starting_structure": "a measured one from the Crystallography Open Database"}, "notes_on_the_results": {"notes": ["Optical vibrations at Γ in cm⁻¹: 1035 (×3). Its kinetic energy is 56% B and 44% N. In a polar crystal these are the transverse frequencies.", "Each element's frequency in cm⁻¹, if one of its atoms moved in every primitive cell, all in step, with the other atoms held, as a root mean square over sites and directions: B 777 and N 683. That leaves out the forces between an atom and its own copies, the nearest 2.6 Å away, so an atom that moved alone could be far faster. The root mean square of all the frequencies at Γ, with the three acoustic ones as zero, is 732 cm⁻¹."]}, "run_times": {"this_calculation": ["VASP, vdW-DF3-opt2 forces in one displaced cell for Γ phonons, 2 runs (2 atoms, 9×9×9 k-mesh): 15 to 17 s each on 16 vCPUs."]}}